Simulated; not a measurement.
{"formula": "LuAuSn", "space_group": "F-43m", "property": "band gap", "method": {"name": "HSE06, without phonons or spin–orbit coupling, but for the values that name the coupling", "program": "dft"}, "notes": ["The change that spin–orbit coupling makes to the gap is from HSE06 made self-consistent with it.", "In our tests on 16 gaps under 4 eV, HSE06 with the coupling was 0.2 eV narrower than measured on average, and it can be 1 eV narrower in an ionic crystal."], "caution": "Some of these results are doubtful; see the notes after them.", "values": {"band_gap_eV": 0.13, "gap_type": "indirect", "valence_top_at": "Γ", "conduction_bottom_at": "X", "least_direct_gap_eV": 1.34, "least_direct_gap_at": "Γ", "band_gap_with_spin_orbit_eV": 0.0}, "structure": {"cell": {"a": 6.603}, "sites": [["Lu", "4a", 0, 0, 0], ["Au", "4c", 0.25, 0.25, 0.25], ["Sn", "4b", 0.5, 0.5, 0.5]], "relaxed_in": "r²SCAN", "starting_structure": "a measured one from the Crystallography Open Database"}, "ground_state": {"method": "r²SCAN", "program": "dft", "energy_above_hull_meV_per_atom": 0, "band_gap_eV": 0.07, "band_gap_with_spin_orbit_eV": 0.0, "magnetic_order": "none"}, "notes_on_the_results": {"notes": ["With the coupling, any gap is under 0.05 eV."], "on_the_method": {"known_error": "In our tests on 27 semiconductors to which it gave under 1 eV, HSE06 missed the measured gap by 0.2 eV on average."}}, "run_times": {"this_property": ["HSE06 single point with band energies (3 atoms, 6×6×6 k-mesh, bands at 1 k-point): 17 s on 16 vCPUs (AMD EPYC).", "HSE06 single point (3 atoms, 4×4×4 k-mesh): 5 s on 16 vCPUs (AMD EPYC).", "HSE06+SOC single point, 2 runs (3 atoms): 22 s (4×4×4 k-mesh) and 45 s (6×6×6 k-mesh) on 16 vCPUs (AMD EPYC).", "Together these used 24 vCPU-minutes."]}}